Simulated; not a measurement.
{"formula": "Hf2AsSe2", "space_group": "R-3m", "property": "relaxed structure and formation energy", "method": {"name": "r²SCAN+rVV10", "program": "dft", "known_error": "On layered crystals in our tests, it missed measured formation enthalpies by 0.08 eV per atom and volumes by 1.9% on average. Its competing phases and elements may have used any of our builds. Put on one zero, their energies agreed within 0.13 meV per atom in nine of ten, but about one magnetic run in fifty ended in another state."}, "notes": ["A learned potential took the relaxation's first steps, and DFT finished it. No distortion of lower symmetry was looked for, except any that an order of spins or orbitals brings, so the crystal may be unstable against one.", "The values with spin–orbit coupling rest on a further run, with no atom moved. All the others leave it out.", "The hull is built from a list of measured and predicted phases of these elements, in the same method. Most of those were relaxed by a learned potential and then loosely by DFT, which in a few left the potential's cell as it was.", "In our tests the cohesive energies of 22 transition metals missed by 0.4 eV per atom on average, and a compound carries its elements' errors in proportion.", "The states at the Fermi level are averaged over about 0.1 eV.", "The formation energy is relative to hcp Hf, grey As and trigonal Se.", "Our list of phases has no other structure of this formula, so none was compared."], "values": {"formation_energy_eV_per_atom": -1.371, "energy_above_hull_meV_per_atom": 25, "cohesive_energy_eV_per_atom": 5.74, "band_gap_eV": 0.0, "states_at_fermi_level_per_eV_per_atom": 0.28, "unenhanced_sommerfeld_coefficient_mJ_per_K2_per_mol_of_atoms": 0.65, "density_g_per_cm3": 8.59, "volume_Å3_per_atom": 22.79, "magnetic_order": "none", "formation_energy_with_spin_orbit_eV_per_atom": -1.368, "band_gap_with_spin_orbit_eV": 0.0, "states_at_fermi_level_with_spin_orbit_per_eV_per_atom": 0.28, "dimensions_of_bonding": 2, "is_polar": false, "nearest_neighbours_Å": {"Hf–Se": 2.67, "Hf–As": 2.69}, "neighbours": {"Hf": "3 Se at 2.67 Å and 3 As at 2.69 Å [HfSe₃As₃ octahedron]", "As": "6 Hf at 2.69 Å", "Se": "3 Hf at 2.67 Å"}, "shortest_distances_of_other_pairs_Å": {"Hf–Hf": 3.76}, "lowest_mixture_of_other_formulas": [{"formula": "HfSe2", "space_group": "P-3m1", "share_of_atoms": 0.6, "formation_energy_eV_per_atom": -1.545, "structure_is_from": "the Materials Project"}, {"formula": "HfAs", "space_group": "P6_3/mmc", "share_of_atoms": 0.4, "formation_energy_eV_per_atom": -1.174, "structure_is_from": "the Materials Project"}], "energy_above_that_mixture_meV_per_atom": 25}, "structure": {"cell": {"a": 3.758, "c": 27.956}, "sites": [["Hf", "6c", 0, 0, 0.3901], ["As", "3a", 0, 0, 0], ["Se", "6c", 0, 0, 0.2211]], "relaxed_in": "r²SCAN+rVV10", "before_relaxation": {"source": "a calculated one from the Alexandria database", "space_group": "R-3m", "cell": {"a": 3.779, "c": 29.245}, "sites": [["Hf", "6c", 0, 0, 0.3881], ["As", "3a", 0, 0, 0], ["Se", "6c", 0, 0, 0.225]]}}, "notes_on_the_results": {"notes": ["Through its 3 As and 3 Se, Hf shares edges with 9 Hf, and corners with 3 Hf (Hf–As–Hf 180°).", "The strongest bonds, judged by their lengths, form layers, and the shortest contact between those is Se–Se at 3.74 Å.", "No lower state came from starting with parallel spins."]}, "run_times": {"relaxation_and_ground_state": ["The learned potential PET-MAD, first guess at the structure, which DFT may not use (5 atoms): 10 s on 4 vCPUs (Intel Xeon).", "r²SCAN+rVV10 single point, 4 runs (5 atoms): from 5 s (432 k-points, light settings) to 12 s (432 k-points, spin-polarised, light settings) on 4 vCPUs (AMD EPYC), summing to 32 s.", "r²SCAN+rVV10 relaxation, 2 runs (5 atoms): 8 s (784 k-points, 5 steps) and 9 s (432 k-points, 6 steps) on 16 vCPUs (AMD EPYC).", "r²SCAN+rVV10 single point with band energies (5 atoms, 432 k-points, bands at 267 k-points): 7 s on 16 vCPUs (AMD EPYC).", "r²SCAN+rVV10 single point with density of states (5 atoms, 200 k-points, 1,600-point k-mesh for the density of states): 14 s on 4 vCPUs (AMD EPYC).", "r²SCAN+rVV10+SOC single point with density of states (5 atoms, 200 k-points, 1,600-point k-mesh for the density of states): 15 s on 16 vCPUs (AMD EPYC).", "Together these used 14 vCPU-minutes."]}}